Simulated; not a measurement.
{"title": "The resistivity that dilute Pt adds to TiSi2", "method": "Plane-wave PAW DFT in our DFT code, at 570 eV with a Fermi–Dirac smearing of 0.1 eV. In a small cell of 96 sites, r²SCAN relaxed each defect from one or more shaken starts with no symmetry, and the lowest end was searched for lower electronic and magnetic states in each functional but LAK, which is run without spin, and only where r²SCAN finds no moment. A moment that gains under 0.01 eV is dropped. That form, and up to two within 0.2 eV of it, were then relaxed with their symmetry held in a large cell of 192 sites at the crystal's own lattice, which chose between them. The resistivity is that of a lone defect in the infinite metal, to all orders in the large cell's self-consistent potential (on 3×3×3 k-points), and is averaged over its equivalent sites and orientations. One at.% is one defect for each 100 of the crystal's atoms. PBEsol, RPBE and LAK take the same structure, scaled to their own volume of the crystal. It's the cold, dilute limit, with no phonons, clusters or Kondo effect, and with no spin–orbit coupling unless that is named.", "our tests": "In our r²SCAN tests on about ten symmetric defects in six good metals, a denser mesh or a smearing of 0.04 eV changed the resistivity by at most 2%, and a cell of half the size by at most 4% (or 5% for one very weak scatterer). On 28 impurities' places, about twice as many fresh starts of the same kinds found nothing lower by more than about 0.01 eV, but other kinds of start often did. The functionals' spread is no bound on the error. Where H, B, C, N, O, F, P, S, Cl or Ar stands for a host atom, it was also searched from farther off that site. That found a lower form or pair at about one site in five, as their records say. Other guests had that search only in a few roomy hosts. About 600 of the searched sites also had a wider search in VASP, which led to a still lower form or pair at about 4% of them, so some of the rest probably have one too.", "lab check": "This method passed its lab check on elemental metals. The main method differed from the measured residual resistivities of 67 solutes and vacancies, in 12 elemental metals, by 30% on average, where our limit for passing is 35%. The 6 vacancies were off by a factor of 1.6 on average (5 too high), and the 12 solutes in cobalt by a factor of 1.6 on average (11 too low). The worst was a magnetic solute, too low by a factor of 4.9 in r²SCAN, but within a quarter in three other functionals. The main method differed from 6 less certain values, among them Ru's only two, by a factor of 2.3 on average. We found no measurement for Rh, Ir or a compound.", "host": {"formula": "TiSi2", "structure": "C54", "space group": "Fddd (70)", "a, b and c in r²SCAN, Å": [4.779, 8.229, 8.523]}, "defects": [{"defect": "Pt on the Ti site", "the added resistivity in the dilute limit, in µΩ·cm per at.%, as a mean over directions": {"r²SCAN": 37.0, "PBEsol": 36.2, "RPBE": 36.5, "LAK": 37.3}, "the methods' range, as % of their mean": 3, "that resistivity along each axis, in r²SCAN": {"a": 32.4, "b": 39.4, "c": 39.3}, "that resistivity from the small cell, in r²SCAN": {"relaxed": 37.5, "with the host's atoms left on their sites": 38.7, "relaxed, with spin–orbit coupling": 37.2}, "the relaxed defect, in r²SCAN": {"nearest atoms' distances from it, Å (and those of their sites in the perfect crystal)": ["4 Si at 2.57 (2.55)", "4 Si at 2.85 (2.74)", "2 Si at 2.93 (2.78)", "4 Ti at 3.21 (3.19)"], "largest move of a host atom, Å": 0.16, "swelling of the crystal at a fixed number of sites, Å³, from the stress": -1.7, "Bader charge, e": -1.21, "host atoms' median Bader charges, e": {"Ti": 1.25, "Si": -0.62}}, "search": {"starts": 1}}, {"defect": "Pt on the Si site", "the added resistivity in the dilute limit, in µΩ·cm per at.%, as a mean over directions": {"r²SCAN": 32.9, "PBEsol": 33.2, "RPBE": 32.6, "LAK": 32.4}, "the methods' range, as % of their mean": 2, "that resistivity along each axis, in r²SCAN": {"a": 29.5, "b": 31.5, "c": 37.7}, "that resistivity from the small cell, in r²SCAN": {"relaxed": 32.6, "with the host's atoms left on their sites": 32.8, "relaxed, with spin–orbit coupling": 32.3}, "the relaxed defect, in r²SCAN": {"nearest atoms' distances from it, Å (and those of their sites in the perfect crystal)": ["2 Si at 2.52 (2.51)", "1 Si at 2.59 (2.64)", "2 Ti at 2.64 (2.56)", "2 Ti at 2.73 (2.72)", "2 Si at 2.75 (2.81)", "1 Ti at 2.82 (2.81)"], "largest move of a host atom, Å": 0.08, "swelling of the crystal at a fixed number of sites, Å³, from the stress": 6.0, "Bader charge, e": -1.44, "host atoms' median Bader charges, e": {"Ti": 1.25, "Si": -0.63}}, "search": {"starts": 1}}], "where it sits": {"about": "Each place's energy over the lowest one's, in eV, with any host atom that it replaces returned to the crystal. Vibrations are left out, and this doesn't say how much dissolves. The energies depend on the host's chemical potentials, and are given at the two outer bounds, where one of its own point defects costs nothing. A compound that forms a second phase first can stop an eV or more short of either. A functional is left out if those defects lack it, or if in it they would form by themselves. A place that is lowest at both bounds is lowest at any composition, and otherwise these don't settle it.", "at the bound that is rich in Ti": {"on the Ti site": {"r²SCAN": 1.38, "PBEsol": 1.34, "RPBE": 1.34}, "on the Si site": {"r²SCAN": 0.0, "PBEsol": 0.0, "RPBE": 0.0}}, "at the bound that is rich in Si": {"on the Ti site": {"r²SCAN": 0.0, "PBEsol": 0.0, "RPBE": 0.0}, "on the Si site": {"r²SCAN": 4.1, "PBEsol": 3.95, "RPBE": 3.71}}, "halfway between those": {"on the Ti site": {"r²SCAN": 0.0, "PBEsol": 0.0, "RPBE": 0.0}, "on the Si site": {"r²SCAN": 1.36, "PBEsol": 1.3, "RPBE": 1.18}}}, "series": ["The resistivity of Pt in place of an atom in conductors for wiring", "The resistivity of foreign atoms on the Ti site of TiSi2", "The resistivity of foreign atoms on the Si site of TiSi2"], "structures, in r²SCAN": {"crystal": {"primitive vectors, Å": [[2.3894, 4.1146, 0.0], [-2.3894, 4.1146, 0.0], [2.3894, 0.0, 4.2614]], "atoms, Å": ["Ti 1.1947 6.172 2.1307", "Ti 0 4.1146 0", "Si 1.1947 0.7206 2.1307", "Si 1.1947 3.394 2.1307", "Si 0 1.3367 0", "Si 0 6.8926 0"], "supercell, in primitive vectors": [[2, 0, 2], [-4, 2, 2], [2, -4, -2]]}, "Pt on the Ti site": {"place in the crystal, Å": [1.195, 6.172, 2.131], "nearest atoms, from there": ["Pt 0 0 0", "Si 1.215 -0.789 -2.119", "Si -1.215 0.789 -2.119", "Si 1.215 0.789 2.119", "Si -1.215 -0.789 2.119", "Si 2.476 -1.418 0.041", "Si 2.476 1.418 -0.041", "Si -2.476 -1.418 -0.041", "Si -2.476 1.418 0.041", "Si 0 2.933 0", "Si 0 -2.933 0", "Ti 1.185 2.079 -2.132", "Ti -1.185 -2.079 -2.132", "Ti 1.185 -2.079 2.132", "Ti -1.185 2.079 2.132", "Si -1.201 3.372 -2.138", "Si 1.201 3.372 2.138", "Si -1.201 -3.372 2.138", "Si 1.201 -3.372 -2.138", "Si -3.586 -0.704 -2.143", "Si -3.586 0.704 2.143", "Si 3.586 0.704 -2.143", "Si 3.586 -0.704 2.143", "Si -0.005 -1.321 -4.263", "Si 0.005 1.321 -4.263", "Si 0.005 -1.321 4.263", "Si -0.005 1.321 4.263"]}, "Pt on the Si site": {"place in the crystal, Å": [1.195, 0.721, 2.131], "nearest atoms, from there": ["Pt 0 0.032 0", "Si -1.174 0.612 -2.157", "Si 1.174 0.612 2.157", "Si 0 2.623 0", "Ti -1.22 -0.739 2.209", "Ti 1.22 -0.739 -2.209", "Si 2.337 -1.415 0.017", "Si -2.337 -1.415 -0.017", "Ti 2.4 1.34 -0.004", "Ti -2.4 1.34 0.004", "Ti 0 -2.791 0", "Si -1.183 2.046 2.149", "Si 1.183 2.046 -2.149", "Si -1.197 -2.07 -2.147", "Si 1.197 -2.07 2.147", "Ti -1.195 3.399 -2.126", "Ti 1.195 3.399 2.126", "Si -3.588 0.604 2.14", "Si 3.588 0.604 -2.14", "Ti 3.587 -0.726 2.135", "Ti -3.587 -0.726 -2.135", "Si -1.195 -3.502 2.131", "Si 1.195 -3.502 -2.131", "Ti -0.004 1.335 4.288", "Ti 0.004 1.335 -4.288", "Si 0.015 -1.439 4.292", "Si -0.015 -1.439 -4.292"]}}, "run_times": ["r²SCAN relaxation of the perfect crystal in our DFT code (6 atoms): 26 s on 8 vCPUs (AMD EPYC).", "r²SCAN relaxations from several starts, without symmetry, in our DFT code, 2 runs (96 atoms): 487 to 780 s each on 16 vCPUs (AMD EPYC).", "r²SCAN search for lower electronic states in our DFT code, 2 runs (96 atoms): 320 to 589 s each on 16 vCPUs (AMD EPYC).", "PBEsol stresses of the perfect crystal, for its volume, in our DFT code (6 atoms): 46 s on 8 vCPUs (AMD EPYC).", "PBEsol search for lower electronic states in our DFT code, 2 runs (96 atoms): 137 to 167 s each on 16 vCPUs (AMD EPYC).", "RPBE stresses of the perfect crystal, for its volume, in our DFT code (6 atoms): 32 s on 8 vCPUs (AMD EPYC).", "RPBE search for lower electronic states in our DFT code, 2 runs (96 atoms): 160 to 203 s each on 16 vCPUs (AMD EPYC).", "r²SCAN relaxation in our DFT code, 2 runs (192 atoms): 181 to 233 s each on 16 vCPUs (AMD EPYC).", "r²SCAN residual resistivity in our DFT code, 6 runs (96 to 192 atoms): 121 to 300 s each on 16 vCPUs (AMD EPYC).", "PBEsol residual resistivity in our DFT code, 2 runs (192 atoms): 181 to 211 s each on 16 vCPUs (AMD EPYC).", "RPBE residual resistivity in our DFT code, 2 runs (192 atoms): 171 to 363 s each on 16 vCPUs (AMD EPYC).", "LAK stresses of the perfect crystal, for its volume, in our DFT code (6 atoms): 49 s on 8 vCPUs (AMD EPYC).", "LAK residual resistivity in our DFT code, 2 runs (192 atoms): 260 to 280 s each on 16 vCPUs (AMD EPYC).", "r²SCAN+SOC residual resistivity in our DFT code, in which at least one calculation stopped for want of memory, 2 runs: 597 to 686 s each on 16 vCPUs (AMD EPYC).", "r²SCAN+SOC residual resistivity in our DFT code, 2 runs (96 atoms): 33 to 39 s each on one H200.", "r²SCAN single point on the perfect supercell in our DFT code, 2 runs (96 to 192 atoms): 23 to 41 s each on 16 vCPUs (AMD EPYC).", "PBEsol single point on the perfect supercell in our DFT code (192 atoms): 27 s on 16 vCPUs (AMD EPYC).", "RPBE single point on the perfect supercell in our DFT code (192 atoms): 26 s on 16 vCPUs (AMD EPYC).", "r²SCAN stresses of the perfect crystal, for its volume, in our DFT code (6 atoms): 47 s on 8 vCPUs (AMD EPYC)."]}